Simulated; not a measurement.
{"title": "A matched pair for the selective deposition of Ru: Ru(tmm)(CO)₃, with SiMe₃(NMe₂) as the inhibitor, on NH-covered TiN and on SiO₂", "precursor": "Ru(tmm)(CO)₃ [tricarbonyl(trimethylenemethane)ruthenium]", "inhibitor": "SiMe₃(NMe₂) [(dimethylamino)trimethylsilane]", "co-reactant": "H₂ [hydrogen]", "series": ["Selective deposition: Ru(tmm)(CO)₃ [tricarbonyl(trimethylenemethane)ruthenium], after SiMe₃(NMe₂) [(dimethylamino)trimethylsilane], on two surfaces. The first is each member in turn, and the second is amorphous SiO₂ with 4.1 OH per nm²"], "method": "Plane-wave PAW DFT, on periodic slabs. Learned potentials quenched any glass and proposed the poses and paths, and r²SCAN+rVV10 refined the lowest, so it gives the structures, bond lengths and charges. The other functionals' energies are single points on those structures, with hybrids only where the slab has a gap. A lower pose or path may exist, and only a few sorts of first reaction were searched. On a layer those were up to three sorts at what is left of the surface, and one attack on the inhibitor.", "known_errors": "Such calculations failed our test of whether they predict a measured selectivity. A kinetic rule, which we fixed beforehand, turned their energies into a call of growth on one surface, on the other, or with no selectivity. It was right for 22 of 50 published cases (44%), where always saying “no selectivity” is right for 25. Of the 25 selective cases it got 6 and had 3 backwards, and it called 9 of the other 25 selective. Where all the functionals agreed it was right for 19 of 38. On 24 further cases it got 11, as does that same guess. This tests the slabs, the energies and that rule together, and says nothing of any one energy's accuracy. The simpler comparisons of rates that are given here weren't tested themselves, and neither they nor the methods' agreement should be read as a forecast of whether or where a film grows. Each surface is one small, ideal patch, which is taken to stay as it is. A rate is that of the most reactive site that was found, however scarce, so a face with few such sites can seem as reactive as one with many. Steps, grain boundaries, dirt, later reactions, the precursor's decomposition in the gas and the growth of nuclei are left out, so a ratio of first steps' rates isn't a film's selectivity. This method's transition states missed our check against measurements: r²SCAN+rVV10 put 18 of 19, mostly of small molecules on silicon and metals, lower against the gas than experiments do, and was off by 0.38 eV on average (76% of their mean size, or 3.7 decades in a rate at 250 °C), and rev-vdW-DF2 by 0.30 eV (59%). A second check judged r²SCAN+rVV10's mean errors by pass marks that we fixed beforehand. Its measurements are mostly of small molecules, and its desorptions mostly of weakly bound ones, near 200 K. The 55 free-energy barriers to desorption from metals were 22% off, mostly too high, which passes, but is no better than guessing one value for all (rev-vdW-DF2 was 30% off, mostly too low, and misses). Without Au and Ag r²SCAN+rVV10's error is 32%, which would miss. The 31 on bare oxides and graphite were 18% off, which passes (rev-vdW-DF2 was 29% off, and misses). The 20 prefactors of desorption were 1.5 decades off, mostly too high, which only just passes, but is no better than guessing one value for all. The 16 free-energy barriers to a first reaction on metals were 26% off, mostly too low, which misses (rev-vdW-DF2 was 26% off, mostly too low, and misses). The 14 free-energy barriers to a layer's decomposition on metals were 51% off, mostly too high, which misses, and is no better than guessing one value for all (rev-vdW-DF2 was 50% off, and misses). The worst was four times too high, in a perfect layer that left its fragments no free site, and 3 more layers gave no value. The 10 chances that a precursor reacts at a collision were 4.2 decades off, too high in 8, which misses, and is no better than guessing one value for all (rev-vdW-DF2 was 4.0 decades off, too high in 8, and misses). About half of those references are our estimates from the dose that saturates a face, whereas the calculation is for its best site. The 12 chances that H₂ or CH₄ reacts at a collision with a metal were 1.6 decades off, too high in 12, which passes (rev-vdW-DF2 was 1.0 decades off, too high in 10, and passes). The 43 full layers' densities were 27% off, which misses. On metals the outcome was right for 42 of 43 molecules that react on heating, and 18 of 27 that leave whole, which misses. Another 5 of its slowest cases hadn't ended. No rate was checked for a precursor of Mo, Ru or Hf, on a native oxide, or for any precursor on a layer. The SiO₂ slab isn't in its lowest form. The values here count from the slab as it was prepared, unless they say otherwise.", "definitions": "Energies are electronic ones, in eV, with no zero-point term. A binding energy, a top and a reaction energy count from the surface and the molecule apart, and are negative where they lie lower. A reaction's top is its highest saddle, or what stands in for one, and its products may lie higher still. Its barrier is that top above the whole molecule's bound state, as it's given. No barrier was searched between that state and the gas or a path's start, so the desorption barrier is taken as the binding's size. A reaction's values are those of the site where its path was followed, and its product may lie lower at another. A table of the fastest reaction's rates takes each method's own fastest at each temperature. But on a layer each reaction's way in from the gas was followed too, and gives the top where it's the harder step. A layer's loss counts from the intact layer, with any co-reactant apart. It's that of one of the better-held molecules, so a weaker one may go sooner, and the last ones later. A method that has no value for it is given r²SCAN+rVV10's in the fates. Those and the uptakes are a freshly dosed layer's, before any co-reactant. A star marks what is bound to the surface, and ·H a molecule or ligand that has taken up a hydrogen.", "rates": {"about": "Rates are by transition-state theory, from each named method's energies on r²SCAN+rVV10's structures, with a value for each temperature. The spread is the range of the methods' logarithms. rev-vdW-DF2 and optB88-vdW are close kin, so their agreement shows little. Gases are ideal, with their translation, rigid rotation, symmetry number and spin. Calculated vibrations are r²SCAN+rVV10's harmonic ones, of the whole molecule and of the surface's light atoms that it engages. A small imaginary one counts as real, and any under 50 cm⁻¹ is raised to that. Estimated vibrations come from a rule of ours, which turns a gas's rigid motions into soft vibrations and is fitted to calculated ones, so their prefactors are only typical ones. On 919 calculated states, most of them outside that fit, it misses the free energy's thermal part by 12% on average (about 13-fold in a rate at 280 °C), and by far more with bulky ligands, so it's shifted to match a like calculated state where there is one. For a bulky precursor that is bonded or reacting on an insulator's layer, that shift instead comes from fits of ours to how tightly its structure is held, made on about 4,000 calculated states. With each face left out in turn, they miss those states' thermal part by 5% on average (about threefold in a rate at 250 °C). They're less sure in the most crowded states, and at a top that is no saddle. Every site is taken to cover 0.2 nm², to match the calculated one, to ignore its neighbours and to trap each molecule that strikes it while it's empty. Desorption follows from that by detailed balance. “At once” marks a constant over kT/h, about 10¹³ s⁻¹, where this theory fails and no spread is given. A reaction's rate is how fast an unreacted site is converted for good, if that were its only reaction. A product can fall back until its by-product leaves, or until a further step uses it up, which is assumed to take a second. Only the time that a site spends unreacted is counted, so a rate can exceed that step's. A layer's group that leaves as a molecule counts as lost only once it's in the gas. The rate includes the wait for a molecule, so it can't exceed the collisions, and methods that all reach that limit may still differ on the barrier. Tunnelling, other conformers and a weakly bound molecule's free gliding are left out, so the spread isn't the whole error. These are single steps on an ideal face, and not rates of growth.", "celsius": [150, 250, 350], "pressures_Pa": {"precursor": 10, "inhibitor": 100, "co-reactant": 100}}, "surfaces": {"NH-covered TiN": {"is": "TiN(111), with a full layer of NH in the places of the next N", "note": "The full, ordered layer is an idealised ending.", "work_function_eV": {"r²SCAN+rVV10": 2.49}}, "SiO₂": {"is": "amorphous SiO₂ with 4.1 OH per nm²", "note": "This is one patch of 1.5 nm² of one glass, whose sites differ from each other and from other patches'. It has strained small rings, and hollows about 5 Å deep.", "its_form_here": "These are the values of another form of the surface, 0.02 eV below the prepared one in r²SCAN+rVV10, to which it relaxed once a molecule was taken off.", "slab's_band_edges_from_the_vacuum_eV": {"r²SCAN+rVV10": {"highest_filled": -7.92, "lowest_empty": -1.73}, "HSE06-D3(BJ)": {"highest_filled": -8.86, "lowest_empty": -1.55}}}}, "precursor_on_the_clean_surfaces": {"NH-covered TiN": {"cell": "0.93 nm², 120 atoms before the gas, 3×3 k-points and 540 eV", "whole_molecule": {"held_by": "no bond or hydrogen bond, going by distances", "shortest_distances_Å": {"its H to the face's H": 2.03}, "bader_charge_of_the_bound_molecule_e": -0.02, "binding_energy_eV": {"r²SCAN+rVV10": -0.51, "rev-vdW-DF2": -0.42, "optB88-vdW": -0.58, "spread": "0.16 eV (31%)"}, "vibrations": "calculated", "desorption": {"log10_rate_constant_per_second": {"r²SCAN+rVV10": [12.1, "at once", "at once"], "rev-vdW-DF2": ["at once", "at once", "at once"], "optB88-vdW": [11.4, 12.4, "at once"]}}}, "fastest_reaction_by_r²SCAN+rVV10_at_250_C": {"equation": "Ru(tmm)(CO)₃ → Ru(tmm)(CO)₂* + CO", "doubts": ["Some of these results are doubtful; see the notes after them."], "sort": "loss of its CO to the gas", "lengths_at_its_top_Å": {"Ru–C, parting": 3.26}, "reaction_energy_with_the_by_product_in_the_gas_eV": {"r²SCAN+rVV10": 1.12, "rev-vdW-DF2": 1.17, "optB88-vdW": 0.94, "spread": "0.23 eV (21%)"}, "desorption_barrier_of_the_by_product_eV": {"rev-vdW-DF2": 0.18, "optB88-vdW": 0.26}, "vibrations": "calculated", "log10_prefactor_per_second_at_250_C": 14.2, "notes_on_the_results": {"doubts": ["Its product is a neutral RuC₆H₆O₂ with no bond to the face, which could desorb. That wasn't calculated, so its rate isn't that of anything's staying, and leaves out any escape before that product falls back."]}}}, "SiO₂": {"cell": "1.45 nm², 101 atoms before the gas, 1×1 k-points and 540 eV", "whole_molecule": {"held_by": "1 hydrogen bond between its O and the face's H", "shortest_distances_Å": {"its O to the face's H": 2.04}, "bader_charge_of_the_bound_molecule_e": 0.04, "binding_energy_eV": {"r²SCAN+rVV10": -0.86, "rev-vdW-DF2": -0.73, "optB88-vdW": -1.06, "HSE06-D3(BJ)": -0.93, "ωB97M-V": -0.89, "spread": "0.33 eV (38%)"}, "vibrations": "calculated", "desorption": {"log10_prefactor_per_second_at_250_C": 17.6, "log10_rate_constant_per_second": {"r²SCAN+rVV10": [8.8, 10.5, 11.6], "rev-vdW-DF2": [10.3, 11.7, 12.7], "optB88-vdW": [6.3, 8.5, 9.9], "HSE06-D3(BJ)": [7.9, 9.8, 11.0], "ωB97M-V": [8.4, 10.2, 11.4], "spread": [4.0, 3.2, 2.8]}}}, "fastest_reaction_by_r²SCAN+rVV10_at_250_C": {"equation": "O–H* + Ru(tmm)(CO)₃ → O–Ru(CO)₃(tmm·H)*", "doubts": ["Some of these results are doubtful; see the notes after them."], "sort": "addition of the face's O–H to its tmm ligand and its Ru", "lengths_at_its_top_Å": {"O–H, parting": 1.51, "H–C, forming": 1.3, "Ru–O, forming": 3.41}, "bader_charge_of_the_gas's_atoms_at_its_end_e": 0.73, "reaction_energy_eV": {"r²SCAN+rVV10": -1.23, "rev-vdW-DF2": -1.05, "optB88-vdW": -1.39, "HSE06-D3(BJ)": -1.19, "ωB97M-V": -1.33, "spread": "0.34 eV (28%)"}, "vibrations": "calculated", "log10_prefactor_per_second_at_250_C": 12.0, "notes_on_the_results": {"doubts": ["By r²SCAN+rVV10 at 250 °C its product mostly falls back, so its rate rests on the assumed further step, and would be higher if that is quicker.", "Its reaction energy is that of a lower form of the product, to which no way was calculated."]}}, "other_reactions": [{"equation": "Ru(tmm)(CO)₃ → Ru(tmm)(CO)₂* + CO", "doubts": ["Some of these results are doubtful; see the notes after them."], "r²SCAN+rVV10": {"reaction_energy_with_the_by_product_in_the_gas_eV": 0.93}, "notes_on_the_results": {"doubts": ["Its saddle is very loose, or another motion's."]}}]}}, "inhibitor_on_the_clean_surfaces": {"NH-covered TiN": {"cell": "0.93 nm², 120 atoms before the gas, 3×3 k-points and 540 eV", "whole_molecule": {"held_by": "1 hydrogen bond between its N and the face's H", "shortest_distances_Å": {"its N to the face's H": 2.19}, "bader_charge_of_the_bound_molecule_e": 0.01, "binding_energy_eV": {"r²SCAN+rVV10": -0.66, "rev-vdW-DF2": -0.58, "optB88-vdW": -0.78, "spread": "0.20 eV (30%)"}, "vibrations": "calculated", "desorption": {"log10_prefactor_per_second_at_250_C": 17.6, "log10_rate_constant_per_second": {"r²SCAN+rVV10": [11.0, 12.3, 13.1], "rev-vdW-DF2": [11.9, 13.0, "at once"], "optB88-vdW": [9.6, 11.1, 12.1], "spread": [2.3, 1.9, null]}}}, "fastest_reaction_by_r²SCAN+rVV10_at_250_C": {"equation": "N–H* + SiMe₃(NMe₂) → N–SiMe₃* + HNMe₂", "sort": "exchange of its NMe₂ with the face's N–H", "lengths_at_its_top_Å": {"N–H, parting": 2.29, "H–N, forming": 1.04, "Si–N, forming": 2.26}, "reaction_energy_with_the_by_product_in_the_gas_eV": {"r²SCAN+rVV10": -0.36, "rev-vdW-DF2": -0.27, "optB88-vdW": -0.37, "spread": "0.10 eV (28%)"}, "desorption_barrier_of_the_by_product_eV": {"r²SCAN+rVV10": 0.47, "rev-vdW-DF2": 0.42, "optB88-vdW": 0.54, "spread": "0.12 eV (26%)"}, "vibrations": "calculated", "log10_prefactor_per_second_at_250_C": 9.2}}, "SiO₂": {"cell": "1.45 nm², 101 atoms before the gas, 1×1 k-points and 540 eV", "whole_molecule": {"held_by": "1 hydrogen bond between its N and the face's H", "shortest_distances_Å": {"its N to the face's H": 1.61}, "its_most_stretched_bond": "Si–N, by 3%", "bader_charge_of_the_bound_molecule_e": 0.12, "binding_energy_eV": {"r²SCAN+rVV10": -1.08, "rev-vdW-DF2": -1.06, "optB88-vdW": -1.3, "HSE06-D3(BJ)": -1.18, "ωB97M-V": -1.06, "spread": "0.24 eV (22%)"}, "vibrations": "calculated", "desorption": {"log10_prefactor_per_second_at_250_C": 18.4, "log10_rate_constant_per_second": {"r²SCAN+rVV10": [6.5, 8.8, 10.3], "rev-vdW-DF2": [6.8, 9.0, 10.5], "optB88-vdW": [4.0, 6.7, 8.6], "HSE06-D3(BJ)": [5.4, 7.9, 9.6], "ωB97M-V": [6.9, 9.1, 10.6], "spread": [2.9, 2.4, 2.0]}}}, "fastest_reaction_by_r²SCAN+rVV10_at_250_C": {"equation": "O–H* + SiMe₃(NMe₂) → O–SiMe₃* + HNMe₂", "doubts": ["Some of these results are doubtful; see the notes after them."], "sort": "exchange of its NMe₂ with the face's O–H", "lengths_at_its_top_Å": {"O–H, parting": 2.16, "H–N, forming": 1.02, "Si–O, forming": 1.93}, "reaction_energy_with_the_by_product_in_the_gas_eV": {"r²SCAN+rVV10": -0.99, "rev-vdW-DF2": -0.92, "optB88-vdW": -1.02, "HSE06-D3(BJ)": -1.01, "ωB97M-V": -1.0, "spread": "0.10 eV (10%)"}, "desorption_barrier_of_the_by_product_eV": {"r²SCAN+rVV10": 0.51, "rev-vdW-DF2": 0.47, "optB88-vdW": 0.66, "HSE06-D3(BJ)": 0.54, "ωB97M-V": 0.54, "spread": "0.19 eV (37%)"}, "vibrations": "calculated", "log10_prefactor_per_second_at_250_C": 12.1, "notes_on_the_results": {"doubts": ["An approximate top stands in for its transition state, so its rate is rough.", "Its top is a saddle that a separate search of ours found, and wasn't converged again here."]}}}}, "inhibitor_layers": {"NH-covered TiN": {"no_layer": "No layer was built, since by r²SCAN+rVV10 the whole molecule leaves within a second even at 100 °C, and no reaction that was found would leave a lasting product within an hour at 1 kPa and up to 400 °C."}, "SiO₂": {"form": "a layer of SiC₃H₉ from SiMe₃(NMe₂), held by Si–O bonds, in place of some of the face's H (SiMe₃(NMe₂) + H* → SiC₃H₉* + C₂H₇N)", "molecules_in_the_cell": 4, "molecules_per_nm2": 2.8, "height_Å": 3.1, "bonds_to_the_face": {"Si–O": {"for_each_molecule": 1.0, "mean_Å": 1.67}}, "share_of_the_face_hidden_from_above": 0.79, "widest_opening_from_above_Å": 3.2, "widest_opening_with_one_missing_Å": 5.1, "face's_protons_left_in_the_cell": {"O–H": 2}, "energy_of_adding_the_first_eV": {"r²SCAN+rVV10": -1.06, "rev-vdW-DF2": -0.97, "optB88-vdW": -1.11, "HSE06-D3(BJ)": -1.12, "ωB97M-V": -1.06, "spread": "0.15 eV (14%)"}, "loss_by_heat": {"equation": "C₃H₉OSi* + H* → C₃H₁₀OSi", "doubts": ["Some of these results are doubtful; see the notes after them."], "reaction_energy_with_the_by_product_in_the_gas_eV": {"r²SCAN+rVV10": 2.16, "rev-vdW-DF2": 1.95, "optB88-vdW": 2.21, "HSE06-D3(BJ)": 2.31, "ωB97M-V": 2.17, "spread": "0.36 eV (17%)"}, "vibrations": "calculated and estimated", "log10_rate_per_molecule_per_second": {"r²SCAN+rVV10": [-5.6, -1.4, 1.1], "rev-vdW-DF2": [-3.7, -0.4, 1.9], "optB88-vdW": [-6.0, -1.5, 1.2], "HSE06-D3(BJ)": [-7.2, -2.5, 0.2], "ωB97M-V": [-5.7, -1.7, 0.8], "spread": [3.5, 2.1, 1.7]}, "notes_on_the_results": {"doubts": ["Its top has no imaginary vibration among the atoms that were moved, so it's very flat, or needs more of the face to move.", "A path with a saddle 0.28 eV lower was passed over, for its poorer product or its other stages.", "The step C₃H₉OSi* + H* → C₃H₁₀OSi uses up a cell's 2 remaining acidic H, so by itself it can take at most 2 of its 4 molecules, and only thins the layer.", "The layer is crowded, in that its weakest molecule gains 0.4 eV less than a lone one in r²SCAN+rVV10. Any one molecule's loss can relieve that, so a fast loss may only thin the layer."]}}, "loss_by_H₂": {"equation": "C₃H₉Si* + H₂ → C₃H₁₀Si + H*", "doubts": ["Some of these results are doubtful; see the notes after them."], "reaction_energy_with_the_by_product_in_the_gas_eV": {"rev-vdW-DF2": 1.13, "optB88-vdW": 1.4, "HSE06-D3(BJ)": 1.21, "ωB97M-V": 1.29}, "vibrations": "calculated", "log10_rate_per_molecule_per_second": {"rev-vdW-DF2": [-24.9, -19.4, -15.7], "optB88-vdW": [-25.6, -20.0, -16.1], "HSE06-D3(BJ)": [-25.7, -16.2], "ωB97M-V": [-27.4, -21.4, -17.4]}, "notes_on_the_results": {"doubts": ["The layer is crowded, in that its weakest molecule gains 0.4 eV less than a lone one in r²SCAN+rVV10. Any one molecule's loss can relieve that, so a fast loss may only thin the layer."]}}}}, "precursor_on_a_full_layer": {"SiO₂": {"note": "These take the layer as given, though r²SCAN+rVV10 doesn't show it to stay at 350 °C.", "cell": "1.45 nm², with 149 atoms in the slab and its layer, 1×1 k-points and a cutoff of 540 eV", "not_searched": ["No attack on the inhibitor was searched, since none of the usual sorts suits it and this precursor."], "whole_molecule": {"held_by": "no bond or hydrogen bond, going by distances", "shortest_distances_Å": {"its O to the face's Si": 3.42}, "height_of_its_Ru_above_the_undisturbed_layer's_highest_heavy_atom_Å": 1.5, "bader_charge_of_the_bound_molecule_e": -0.02, "binding_energy_eV": {"r²SCAN+rVV10": -0.53, "rev-vdW-DF2": -0.45, "optB88-vdW": -0.72, "HSE06-D3(BJ)": -0.57, "ωB97M-V": -0.59, "spread": "0.27 eV (51%)"}, "vibrations": "estimated", "desorption": {"log10_rate_constant_per_second": {"r²SCAN+rVV10": [12.6, "at once", "at once"], "rev-vdW-DF2": ["at once", "at once", "at once"], "optB88-vdW": [10.3, 11.7, 12.6], "HSE06-D3(BJ)": [12.1, "at once", "at once"], "ωB97M-V": [11.8, 12.9, "at once"]}}}, "other_reactions": [{"equation": "O–H* + Ru(tmm)(CO)₃ → O–Ru(CO)₃(tmm·H)*", "doubts": ["Some of these results are doubtful; see the notes after them."], "r²SCAN+rVV10": {"reaction_energy_eV": 1.49}, "notes_on_the_results": {"doubts": ["At 250 °C its product mostly falls back.", "Its saddle wasn't followed down to the reactants and the products."]}}]}}, "precursor_on_a_layer_with_one_molecule_missing": {"SiO₂": {"note": "These take the layer as given, though r²SCAN+rVV10 doesn't show it to stay at 350 °C.", "cell": "1.45 nm², with 137 atoms in the slab and its layer, 1×1 k-points and a cutoff of 540 eV", "not_searched": ["No attack on the inhibitor was searched, since none of the usual sorts suits it and this precursor."], "whole_molecule": {"held_by": "no bond or hydrogen bond, going by distances", "shortest_distances_Å": {"its H to the face's Si": 3.04}, "height_of_its_Ru_above_the_undisturbed_layer's_highest_heavy_atom_Å": 0.5, "bader_charge_of_the_bound_molecule_e": -0.01, "binding_energy_eV": {"r²SCAN+rVV10": -0.66, "rev-vdW-DF2": -0.52, "optB88-vdW": -0.85, "HSE06-D3(BJ)": -0.64, "ωB97M-V": -0.72, "spread": "0.33 eV (50%)"}, "vibrations": "estimated", "desorption": {"log10_prefactor_per_second_at_250_C": 17.6, "log10_rate_constant_per_second": {"r²SCAN+rVV10": [11.0, 12.3, "at once"], "rev-vdW-DF2": [12.6, "at once", "at once"], "optB88-vdW": [8.8, 10.5, 11.6], "HSE06-D3(BJ)": [12.4, "at once"], "ωB97M-V": [10.4, 11.8, 12.7]}}}, "fastest_reaction_by_r²SCAN+rVV10_at_250_C": {"equation": "O–H* + Ru(tmm)(CO)₃ → O–Ru(CO)₃(tmm·H)*", "doubts": ["Some of these results are doubtful; see the notes after them."], "sort": "addition of the face's O–H to its tmm ligand and its Ru", "lengths_at_its_top_Å": {"O–H, parting": 1.6, "H–C, forming": 1.22, "Ru–O, forming": 3.1}, "reaction_energy_eV": {"rev-vdW-DF2": 0.03, "optB88-vdW": -0.38, "HSE06-D3(BJ)": -0.05, "ωB97M-V": -0.35}, "vibrations": "estimated", "log10_prefactor_per_second_at_250_C": 12.5, "notes_on_the_results": {"doubts": ["By r²SCAN+rVV10 at 250 °C its product mostly falls back, so its rate rests on the assumed further step, and would be higher if that is quicker."]}}, "other_reactions": [{"equation": "Ru(tmm)(CO)₃ → Ru(tmm)(CO)₂* + CO", "r²SCAN+rVV10": {"reaction_energy_with_the_by_product_in_the_gas_eV": 1.1}}]}}, "comparison": {"about": "These are calculated steps on ideal slabs, and no forecast of whether or where a film grows, even where the methods agree. A rule that we built on such steps called 22 of 50 published cases of selective deposition rightly (44%), where always saying “no selectivity” gets 25. What follows comes from the same states as the rates above. The precursor's uptake is how often an empty site gains it for at least a second. Where the bound molecule stays that long, every collision is assumed to count, less any that a calculated saddle before that state turns back. Otherwise it's the collisions times the chance of its likeliest reaction that leaves its central atom there. It has a range where a product can fall back or carry that atom off, or where the whole molecule, if it ignored its neighbours, would fill most sites but leaves within a second, as the further step that uses that state up takes a second or no time. Where r²SCAN+rVV10 has a by-product leave within that second, its calculated exit is the further step, and gives no range. By our own criterion the inhibitor stays where a lone molecule takes the layer's form within 100 s at 100 Pa, and then can't return to the gas within a second. A form that loses an H to a metal, or an acidic one to a bare metallic nitride's N or a metal's adsorbed O (whose hop to the metal is assumed), stays instead unless it's over 0.2 eV uphill in free energy, with that H adsorbed or gone as H₂ at 0.1 Pa, and always where we lack the H's energy. The layer is then taken to be complete, unless heat removes one of its molecules, or takes one over the top of a scission on a metal (other than a β hydrogen's), within a second, which may only thin it, and the precursor then has no rate. Nor has it where a form that wouldn't last crosses such a top, or loses one of two fragments other than H, sooner than it returns to the gas. Otherwise, where no form stays the surface is taken to be clean, though a few molecules may still break there, and where only another form does, whose layer wasn't calculated, the precursor has no rate. A layer is full by our own cut-off on what a further molecule gains, and a missing molecule's site is as it was before the inhibitor came. Further bonds, cross-links and reactions of a molecule's leftover ligands are left out, and only a few sorts of loss were searched. A form that has given off a by-product is assumed not to return, though on a hydroxylated oxide it might, by taking a neighbouring OH's proton.", "the_inhibitor's_fate": {"NH-covered TiN": {"r²SCAN+rVV10": ["reacts too slowly to stay", "reacts too slowly to stay", "reacts too slowly to stay"], "rev-vdW-DF2": ["reacts too slowly to stay", "reacts too slowly to stay", "reacts too slowly to stay"], "optB88-vdW": ["reacts too slowly to stay", "reacts too slowly to stay", "reacts too slowly to stay"]}, "SiO₂": {"r²SCAN+rVV10": ["stays", "stays", "is thinned by heat"], "rev-vdW-DF2": ["stays", "stays", "is thinned by heat"], "optB88-vdW": ["stays", "stays", "is thinned by heat"], "HSE06-D3(BJ)": ["stays", "stays", "is thinned by heat"], "ωB97M-V": ["stays", "stays", "is thinned by heat"]}}, "at_250_C": {"the inhibitor": "By r²SCAN+rVV10, on NH-covered TiN the inhibitor reacts too slowly to stay, and on SiO₂ it stays. On SiO₂ the inhibitor's own barrier is rough, as its top is no saddle. On SiO₂ heat removes a better-held molecule of the layer in very roughly 10^1 s (C₃H₉OSi* + H* → C₃H₁₀OSi, +2.2 eV), but that uses up the acidic H, and so only thins it. What that leaves can differ from the calculated gap. On SiO₂ one more molecule would still lower the free energy, by about 0.5 eV. On SiO₂ our full layer is denser than most measured trimethylsilyl layers on silica, so a real one may block far less.", "without the inhibitor": "By r²SCAN+rVV10, on NH-covered TiN the precursor soon desorbs, and has no reaction, as far as our few DFT runs show, that leaves its central atom there. On SiO₂ the precursor is taken up by reacting (O–H* + Ru(tmm)(CO)₃ → O–Ru(CO)₃(tmm·H)*), at about 10^-4 s⁻¹."}}}